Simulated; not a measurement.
{"material": "amorphous Si₇₆La₁₈Al₆ oxynitride with 59% N", "family": "silicate glasses and oxynitrides", "design": {"base": "Si", "second": "La", "second_percent": 18, "third": "Al", "third_percent": 6, "fourth": null, "fourth_percent": 0, "nitrogen": 59}, "nominal_atomic_percent": {"Al": 2.45, "La": 7.34, "N": 34.94, "O": 24.28, "Si": 31.0}, "method": "The learned potential PET-MAD-S 1.6 cooled 6 melts of about 102 atoms (starting temperature 3400 to 3800 K) at 74 to 83 K/ps, with its pressure corrected to DFT's, to 45% of their starting temperature, and then to 300 K in a few ps. r²SCAN+rVV10 then relaxed each glass's atoms and volume at 0 K. Springs kept the hot anions from pairing. So fast a quench leaves more disorder than a real glass has, and the composition may really crystallise or unmix. VASP then calculated the cells in r²SCAN+rVV10 at one k-point, without spin. A cell counts as relaxed if no force is over 0.15 eV/Å. A learned potential proposes how the ions follow a strain or a field, and directions in which it slides are pinned. That can leave one cell's modulus a fifth too high. The moduli are Voigt's averages, an upper bound. Neighbours are counted within 1.32 times the cation's usual distance to its three nearest anions, and their means are over the cations. The mean bond length averages each kind of bond's median. The formation energy is from the elements' crystals and molecules, whose runs had their own cutoff and k-meshes, with no correction. ε∞ and the Born charges are plain r²SCAN's. The spectrum is VASP's r²SCAN+U, with a U of 3 eV on La's 4f shell, in Dudarev's form. It is of independent electrons on a 2×2×2 mesh, with the empty bands raised by HSE06's shift from r²SCAN+U's levels. Tauc's line is fitted where α is 30,000 to 200,000 per cm, and no gap is given where it ends well below the cells' lowest transitions. The index is at 633 nm, from ε∞ in a finite field, with that spectrum's dispersion.", "check_against_measurements": {"summary": "Against measurements on dense films and bulk glasses of oxides and oxynitrides, this method's mean error, and its root-mean-square error in a change, were: density 1% low and 5% (45 cases); Young's modulus 18% low and 21% (29 cases); index 1% high and 3% (34 cases); dielectric constant κ 3% low and 37% (76 cases); Tauc gap 13% low and 23% (31 cases, and 1 with no value). Over amorphous materials of all sorts, they were 1% high and 2% for 50 bond lengths, and 1% high and 13% for 53 coordination numbers. No formation energy or thermal conductivity was compared. Those cases had no U on La, so the Tauc gap and the index with it haven't been compared with measurements.", "properties": {"density": {"bar": "met", "least_change_taken_as_resolved": "12%"}, "Young's modulus": {"bar": "missed, with an error in a change of 21% (23% among films), against a bar of 11% and 64% for predicting no change", "least_change_taken_as_resolved": "26%"}, "refractive index": {"bar": "missed, with an error in a change of 4.1% among films, against a bar of 3.5% and 19% for predicting no change", "least_change_taken_as_resolved": "7%"}, "dielectric constant κ": {"bar": "missed, with an error in a change of 37% (45% among films), against a bar of 15% and 90% for predicting no change", "least_change_taken_as_resolved": "45%"}, "Tauc gap": {"bar": "missed, with an error in a change of 23%, against a bar of 9% and 39% for predicting no change", "least_change_taken_as_resolved": "26%"}, "mean bond length": {"bar": "missed, with an error in a change of 2.7% among films, against a bar of 2% and 22% for predicting no change", "least_change_taken_as_resolved": "4%"}, "mean coordination number": {"bar": "missed, with an error in a change of 13% (15% among films), against a bar of 10% and 69% for predicting no change", "least_change_taken_as_resolved": "17%"}}}, "density_g_per_cm3": {"mean": 3.663, "standard_error": 0.049, "cells": 6}, "youngs_modulus_gpa": {"mean": 132.981, "standard_error": 5.257, "cells": 6}, "refractive_index": {"mean": 1.928, "standard_error": 0.013, "cells": 4}, "static_dielectric_constant": {"mean": 10.898, "standard_error": 0.759, "cells": 4}, "tauc_gap_ev": {"mean": 4.34, "standard_error": 0.065, "cells": 4}, "mean_coordination": {"mean": 4.528, "standard_error": 0.054, "cells": 6}, "mean_bond_length_angstrom": {"mean": 1.951, "standard_error": 0.016, "cells": 6}, "formation_energy_ev_per_atom": {"mean": -1.967, "standard_error": 0.011, "cells": 6}, "reuss_lower_bound_on_youngs_modulus_gpa": 123.314, "neighbours": {"Al": {"N": {"number": 2.4, "median_distance_angstrom": 1.88}, "O": {"number": 1.867, "median_distance_angstrom": 1.811}}, "La": {"N": {"number": 3.667, "median_distance_angstrom": 2.594}, "O": {"number": 3.156, "median_distance_angstrom": 2.584}}, "N": {"Al": {"number": 0.168, "median_distance_angstrom": 1.88}, "La": {"number": 0.771, "median_distance_angstrom": 2.594}, "Si": {"number": 2.416, "median_distance_angstrom": 1.724}}, "O": {"Al": {"number": 0.188, "median_distance_angstrom": 1.811}, "La": {"number": 0.953, "median_distance_angstrom": 2.584}, "Si": {"number": 1.638, "median_distance_angstrom": 1.655}}, "Si": {"N": {"number": 2.721, "median_distance_angstrom": 1.724}, "O": {"number": 1.284, "median_distance_angstrom": 1.655}}}, "spectrum": {"note": "Near and below the gap it includes the defect states that so fast a quench leaves.", "photon_energy_ev": [3.3, 3.8, 4.3, 4.8, 5.3, 5.8, 6.3, 6.8, 7.3], "epsilon_2": [0.0, 0.0, 0.043, 0.134, 0.447, 0.847, 1.471, 2.116, 2.596]}, "notes_on_the_results": {"remarks": ["HSE06's highest filled and lowest empty levels at Γ, which may be a defect's, lie 4.38, 4.14, 4.13, 4.08 eV apart in the cells. It puts the six levels on each side of the gap 0.94 eV further apart, on average, than r²SCAN+U does.", "Tauc's line is fitted to the cells' mean r²SCAN+U spectrum of independent electrons, raised by that much, where α is 30,000 to 200,000 cm⁻¹. α first reaches 10,000 cm⁻¹ at 4.60 eV and 100,000 cm⁻¹ at 5.75 eV.", "The cells' own indices are 1.953, 1.902, 1.948, 1.910, and those cells' mean density is 3.634 g/cm³."]}, "run_times": ["melt and quench on the learned potential PET-MAD-S 1.6, 6 runs (98 to 103 atoms): 7,058 to 8,125 s each on 4 vCPUs (AMD EPYC).", "r²SCAN+rVV10 relaxation in VASP, 6 runs (98 to 103 atoms): 341 to 560 s each on 16 vCPUs (AMD EPYC, Intel Xeon).", "r²SCAN response to a field in VASP, 4 runs (98 to 103 atoms): 976 to 1,289 s each on 16 vCPUs (Intel Xeon).", "r²SCAN+rVV10 force constants in VASP, 4 runs (98 to 103 atoms): 573 to 788 s each on 16 vCPUs (AMD EPYC, Intel Xeon).", "r²SCAN+rVV10 elastic constants in VASP, 6 runs (98 to 103 atoms): 808 to 1,417 s each on 16 vCPUs (AMD EPYC, Intel Xeon).", "HSE06 levels in VASP, 4 runs (98 to 103 atoms): 156 to 310 s each on 16 vCPUs (AMD EPYC, Intel Xeon).", "r²SCAN+U levels in VASP, 4 runs (98 to 103 atoms): 182 to 245 s each on 4 vCPUs (AMD EPYC, Intel Xeon).", "r²SCAN+U optical spectrum in VASP, 4 runs (98 to 103 atoms): 582 to 702 s each on 16 vCPUs (AMD EPYC, Intel Xeon)."]}